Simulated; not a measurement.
{"material": "amorphous SiO₂/largely crystalline HfO₂ with an oxide layer of 75% Ce and 25% Tc", "family": "dipole layers between amorphous silica and largely crystalline hafnia", "design": {"dopant": "Ce", "codopant": "Tc", "share": 25}, "added_cations_1e14_per_cm2": {"Ce": 5.44, "Tc": 1.81}, "method": "Learned potentials made this structure. NEP89 quenched the two films, and PET-MAD relaxed them, and then, with every mass set to 25 u, melted the middle of the stack at 5000 K, held it at 3200 K for 4.5 ps, cooled it to 1400 K in 9 ps and then to 100 K, and relaxed it. r²SCAN at 500 eV (PAW, Γ point, dipole correction) then relaxed it for up to 12 steps, towards 0.12 eV/Å. Atoms tagged 0 stayed where the potentials put them, and those tagged 2 moved as one body. The undoped stacks' and crystalline oxides' values were calculated beforehand in the DFT code, with the same PAW files. A threshold shift is the vacuum step of a blank, which is the same stack with a layer of HfO₂, less this stack's. In trials with Tc alone, no chain of bonds joined the silica to the hafnia in 8 of 11 cells. The shift of such a cell is that of two separate faces with the oxide between them, and not of a bonded gate stack.", "check_against_measurements": "This method missed its check: for six elements, differences between mean shifts were 0.32 V off, where 0.25 was allowed and predicting no change gives 0.44. That supports a large change's direction, and not its size. The other quantities are unchecked. No measured shift was compared for Ce. No measured shift was compared for Tc.", "limits": "There is no silicon channel, gate metal or fixed charge, and the layer was put at the interface by hand. The potentials have no explicit long-range electrostatics. PET-MAD's energies favour large dipoles more than r²SCAN's do, so it probably exaggerates differences between layers. The slab's free faces can set its gap. The melt's height is fixed by an assumed volume for each oxide, which the added thickness mostly repeats.", "note": "This is one small glass. Its step scatters from glass to glass by 0.6 to 1.2 V, depending on the layer, so only the mean of many is a prediction. A state's shares are as the DFT code divides it among the atoms, and another division would give other shares.", "zero_of_the_shifts": "The blank only adds HfO₂ to HfO₂, which should shift nothing, yet its vacuum step lies 0.26 ± 0.05 V from that of the stack with no layer, for an unknown cause. So the zero of these shifts is unsure by about that much, and those from the blank were mostly more negative than the measured ones.", "threshold_shift_of_all_cells_V": {"mean": -0.52, "standard_error": 0.061, "cells": 114, "mean_from_the_stack_with_no_layer": -0.253}, "r2SCAN": {"vacuum_step_hafnia_less_silica_eV": -1.15, "slab_gap_eV": 1.321, "highest_filled_state_shares": {"O": 0.95, "Si": 0.0, "Hf": 0.05, "Ce": 0.0, "Tc": 0.0}, "lowest_empty_state_shares": {"O": 0.03, "Si": 0.0, "Hf": 0.0, "Ce": 0.97, "Tc": 0.0}, "threshold_shift_V": 0.123, "largest_force_left_eV_per_angstrom": 0.191, "dopants": {"Ce": {"effective_coordination_number": 4.34, "oxygen_bond_angstrom": 2.167, "share_of_its_oxygens_on_Si": 0.27, "share_of_its_oxygens_on_Hf": 0.73}, "Tc": {"effective_coordination_number": 3.88, "oxygen_bond_angstrom": 1.713, "share_of_its_oxygens_on_Si": 0.12, "share_of_its_oxygens_on_Hf": 0.12}}, "Si_O_Si_bridges": 39, "oxygens_on_one_Si": 18, "O_O_bonds": 0}, "structure_from_the_learned_potentials": {"cell_angstrom": [10.5, 10.5, 30.0], "elements": "O Si O Si O O O O O O Si O Si O O O O Si O Si O O O Si O O Si O O O O Si Si Si O O Si O Si O O O O O O O Si Si Si O Si O Si Si O Si O O O O Si O Si Si O O O O O O Si O O Hf O O O O O O O Hf O O Hf O O Hf Hf Hf Hf O O O O O Hf O O O O O Hf O Hf Hf Hf O Hf O Hf Hf O O O Hf O Hf Hf O O O O Hf O O O O O O Hf O O Hf O O Hf O O Hf Hf O O O O O O O O Ce Ce O Ce Ce O O Tc O O O O O O Ce O Ce O O O Tc O", "tags": "100011000101101101011011100110011111000111001110001001111000010000000100112112122211122211122211212112212121122112112112212212222112221121122211111111111111111111111111111", "positions_angstrom": [[1.517, 3.288, 9.925], [8.499, 0.38, 6.286], [6.005, 5.307, 7.878], [9.253, 5.872, 6.821], [4.84, 6.979, 10.663], [6.145, 5.037, 11.822], [2.183, 1.842, 8.067], [8.112, 10.235, 7.729], [0.698, 2.908, 6.146], [6.434, 2.42, 11.843], [9.8, 2.844, 6.993], [7.456, 6.624, 10.182], [1.017, 1.877, 9.21], [5.594, 0.103, 7.26], [8.87, 2.884, 14.405], [3.716, 1.267, 10.477], [1.512, 9.627, 7.735], [6.863, 1.035, 11.137], [10.091, 1.973, 8.33], [8.156, 7.77, 9.243], [4.316, 3.941, 9.59], [7.318, 10.379, 5.274], [6.454, 0.966, 9.57], [7.092, 3.818, 11.363], [8.42, 9.693, 13.548], [7.854, 5.862, 5.988], [1.434, 7.113, 5.972], [9.894, 0.826, 15.863], [2.83, 8.336, 9.718], [1.994, 0.681, 5.706], [9.397, 4.352, 7.36], [1.599, 8.052, 13.119], [8.844, 2.138, 15.847], [9.178, 4.206, 13.499], [1.566, 9.646, 12.721], [6.818, 8.777, 9.0], [5.011, 2.874, 6.071], [5.503, 6.865, 5.771], [4.252, 7.87, 5.778], [8.449, 0.812, 11.25], [2.689, 7.39, 12.102], [0.247, 4.672, 13.535], [9.069, 6.907, 8.084], [4.816, 9.271, 5.063], [9.254, 8.609, 10.115], [2.544, 5.702, 10.061], [7.85, 4.306, 19.915], [2.5, 8.381, 8.127], [2.096, 2.129, 6.462], [8.59, 2.023, 6.264], [3.237, 7.016, 10.65], [5.71, 4.23, 5.49], [5.738, 3.947, 8.754], [2.855, 4.118, 10.291], [2.927, 3.976, 11.953], [6.284, 6.56, 11.295], [7.014, 3.756, 9.729], [1.685, 7.072, 7.591], [0.053, 6.23, 5.853], [9.991, 10.393, 5.98], [1.025, 9.971, 6.205], [2.267, 3.464, 14.786], [6.66, 10.376, 8.441], [6.28, 5.552, 6.277], [3.852, 8.416, 7.245], [5.303, 1.534, 5.189], [3.381, 3.003, 6.037], [5.571, 2.79, 7.616], [1.128, 8.597, 5.377], [7.698, 2.729, 20.17], [5.718, 0.02, 5.636], [2.946, 6.941, 5.286], [6.681, 5.239, 19.353], [10.23, 6.481, 14.57], [6.367, 9.212, 23.118], [4.743, 9.099, 17.571], [0.065, 5.701, 16.448], [6.364, 3.965, 23.119], [6.63, 7.458, 12.564], [8.117, 3.639, 24.93], [8.117, 8.89, 24.93], [4.615, 5.08, 23.412], [4.898, 6.674, 16.339], [1.105, 2.453, 20.221], [9.872, 6.292, 20.624], [9.866, 9.213, 23.114], [1.123, 1.197, 24.877], [8.115, 10.328, 23.404], [10.099, 1.255, 20.796], [2.833, 1.482, 20.802], [6.219, 6.661, 20.801], [9.869, 1.239, 22.923], [4.617, 1.197, 24.877], [2.863, 3.966, 23.12], [4.923, 3.89, 16.79], [10.046, 7.79, 19.249], [4.617, 10.327, 23.405], [4.585, 0.005, 21.244], [1.114, 3.637, 24.937], [0.056, 7.616, 12.85], [2.947, 0.355, 19.165], [6.366, 6.489, 22.928], [2.865, 7.743, 24.509], [8.177, 5.074, 21.346], [2.865, 2.49, 24.504], [6.416, 9.181, 13.371], [9.866, 2.493, 24.505], [4.015, 5.576, 18.892], [4.3, 9.19, 19.563], [1.112, 8.89, 24.931], [1.116, 5.078, 23.412], [0.249, 4.258, 17.763], [6.492, 9.338, 15.365], [2.868, 1.243, 22.917], [7.424, 1.356, 16.028], [2.999, 6.318, 20.657], [4.612, 3.637, 24.933], [8.666, 9.7, 15.572], [6.135, 1.479, 20.764], [9.869, 3.962, 23.118], [8.109, 1.2, 24.874], [1.147, 5.633, 21.362], [1.122, 6.45, 24.881], [1.115, 10.329, 23.404], [8.183, 7.518, 20.951], [2.87, 6.493, 22.925], [2.864, 9.218, 23.122], [9.866, 6.489, 22.927], [8.118, 6.449, 24.883], [1.109, 0.118, 21.344], [6.038, 0.195, 17.007], [6.364, 1.24, 22.918], [4.617, 8.887, 24.93], [6.367, 7.741, 24.509], [0.891, 0.672, 10.288], [5.955, 10.399, 11.846], [9.866, 7.745, 24.506], [4.628, 5.302, 21.342], [8.134, 0.216, 21.203], [6.364, 2.492, 24.502], [8.118, 5.079, 23.41], [4.616, 6.446, 24.887], [2.646, 7.923, 19.304], [4.51, 2.546, 20.634], [4.342, 0.506, 15.968], [8.572, 3.96, 11.997], [1.905, 7.576, 14.637], [2.564, 5.362, 16.629], [7.838, 9.59, 17.448], [1.231, 0.826, 17.694], [3.764, 9.035, 15.626], [1.554, 2.799, 17.426], [3.473, 10.349, 11.57], [1.041, 7.486, 17.683], [9.768, 8.115, 15.773], [8.536, 5.558, 14.176], [2.171, 2.886, 13.228], [3.305, 1.6, 13.241], [9.329, 4.703, 19.283], [4.352, 9.219, 13.547], [4.412, 7.743, 21.037], [6.218, 8.263, 19.528], [9.976, 0.338, 19.048], [8.187, 9.201, 19.505], [6.063, 0.473, 19.034], [9.971, 9.928, 11.585], [1.813, 9.412, 16.858], [1.158, 5.722, 18.914], [9.249, 3.11, 17.055], [4.18, 5.354, 17.167], [0.72, 2.091, 12.892]]}, "structure_after_r2SCAN": {"cell_angstrom": [10.5, 10.5, 30.0], "elements": "O Si O Si O O O O O O Si O Si O O O O Si O Si O O O Si O O Si O O O O Si Si Si O O Si O Si O O O O O O O Si Si Si O Si O Si Si O Si O O O O Si O Si Si O O O O O O Si O O Hf O O O O O O O Hf O O Hf O O Hf Hf Hf Hf O O O O O Hf O O O O O Hf O Hf Hf Hf O Hf O Hf Hf O O O Hf O Hf Hf O O O O Hf O O O O O O Hf O O Hf O O Hf O O Hf Hf O O O O O O O O Ce Ce O Ce Ce O O Tc O O O O O O Ce O Ce O O O Tc O", "tags": "100011000101101101011011100110011111000111001110001001111000010000000100112112122211122211122211212112212121122112112112212212222112221121122211111111111111111111111111111", "positions_angstrom": [[1.508, 3.338, 9.89], [8.499, 0.38, 6.286], [6.005, 5.307, 7.878], [9.253, 5.872, 6.821], [4.821, 7.062, 10.691], [6.089, 5.069, 11.809], [2.183, 1.842, 8.067], [8.112, 10.235, 7.729], [0.698, 2.908, 6.146], [6.497, 2.453, 11.849], [9.8, 2.844, 6.993], [7.43, 6.647, 10.196], [1.02, 1.907, 9.206], [5.594, 0.103, 7.26], [8.862, 3.159, 14.487], [3.704, 1.52, 10.569], [1.512, 9.627, 7.735], [6.901, 1.096, 11.078], [10.091, 1.973, 8.33], [8.144, 7.767, 9.24], [4.316, 3.994, 9.578], [7.318, 10.379, 5.274], [6.437, 1.011, 9.526], [7.086, 3.883, 11.373], [8.421, 9.747, 13.434], [7.854, 5.862, 5.988], [1.434, 7.113, 5.972], [9.736, 1.012, 15.75], [2.806, 8.354, 9.722], [1.994, 0.681, 5.706], [9.397, 4.352, 7.36], [1.603, 8.178, 13.128], [8.859, 2.434, 15.928], [9.156, 4.424, 13.517], [1.59, 9.756, 12.697], [6.803, 8.788, 9.007], [5.011, 2.874, 6.071], [5.503, 6.865, 5.771], [4.252, 7.87, 5.778], [8.486, 0.867, 11.144], [2.66, 7.439, 12.134], [0.231, 4.863, 13.529], [9.069, 6.907, 8.084], [4.816, 9.271, 5.063], [9.229, 8.62, 10.105], [2.543, 5.729, 10.112], [7.822, 4.778, 19.717], [2.5, 8.381, 8.127], [2.096, 2.129, 6.462], [8.59, 2.023, 6.264], [3.22, 7.055, 10.686], [5.71, 4.23, 5.49], [5.738, 3.947, 8.754], [2.86, 4.134, 10.294], [2.917, 3.975, 11.961], [6.257, 6.602, 11.315], [7.012, 3.779, 9.739], [1.685, 7.072, 7.591], [0.053, 6.23, 5.853], [9.991, 10.393, 5.98], [1.025, 9.971, 6.205], [2.158, 3.519, 14.768], [6.66, 10.376, 8.441], [6.28, 5.552, 6.277], [3.852, 8.416, 7.245], [5.303, 1.534, 5.189], [3.381, 3.003, 6.037], [5.571, 2.79, 7.616], [1.128, 8.597, 5.377], [7.669, 3.193, 20.01], [5.718, 0.02, 5.636], [2.946, 6.941, 5.286], [6.679, 5.705, 19.11], [10.27, 6.611, 14.636], [6.148, 9.766, 22.924], [4.553, 9.613, 17.414], [0.226, 5.914, 16.527], [6.146, 4.519, 22.926], [6.604, 7.497, 12.587], [7.899, 4.193, 24.736], [7.898, 9.444, 24.737], [4.396, 5.634, 23.219], [4.989, 7.418, 15.884], [0.82, 3.032, 19.84], [9.626, 6.812, 20.582], [9.647, 9.767, 22.921], [0.905, 1.751, 24.684], [7.897, 10.882, 23.211], [9.8, 1.842, 20.591], [2.624, 2.027, 20.586], [5.991, 7.117, 20.532], [9.65, 1.793, 22.73], [4.399, 1.751, 24.683], [2.644, 4.52, 22.926], [5.383, 4.754, 16.729], [9.957, 8.117, 19.099], [4.398, 10.881, 23.212], [4.382, 0.567, 21.061], [0.895, 4.191, 24.744], [0.059, 7.746, 12.876], [2.737, 0.834, 19.021], [6.147, 7.043, 22.734], [2.647, 8.297, 24.316], [7.975, 5.559, 21.167], [2.646, 3.044, 24.311], [6.37, 9.266, 13.304], [9.648, 3.047, 24.312], [4.321, 6.687, 18.611], [4.155, 9.711, 19.416], [0.893, 9.444, 24.738], [0.897, 5.632, 23.218], [0.532, 4.525, 17.974], [6.504, 9.821, 15.217], [2.65, 1.797, 22.724], [7.352, 1.997, 16.282], [2.797, 6.846, 20.458], [4.393, 4.191, 24.74], [8.63, 9.848, 15.467], [5.95, 2.004, 20.573], [9.65, 4.516, 22.925], [7.89, 1.754, 24.681], [0.932, 6.155, 21.171], [0.903, 7.004, 24.688], [0.896, 10.883, 23.211], [7.963, 8.022, 20.822], [2.652, 7.047, 22.732], [2.646, 9.772, 22.929], [9.647, 7.043, 22.734], [7.899, 7.003, 24.689], [0.89, 0.792, 21.159], [5.996, 0.632, 16.864], [6.145, 1.794, 22.725], [4.398, 9.441, 24.737], [6.148, 8.295, 24.316], [0.944, 0.704, 10.289], [6.006, 10.431, 11.751], [9.648, 8.299, 24.313], [4.404, 5.791, 21.096], [7.937, 0.74, 21.028], [6.145, 3.046, 24.309], [7.899, 5.633, 23.216], [4.397, 7.0, 24.693], [2.4, 8.523, 19.205], [4.324, 3.059, 20.397], [4.373, 0.978, 15.721], [8.543, 4.121, 12.032], [1.879, 7.811, 14.676], [2.863, 5.849, 16.467], [7.752, 9.965, 17.304], [1.021, 1.288, 17.559], [3.59, 9.592, 15.475], [1.846, 3.142, 17.411], [3.464, 10.469, 11.468], [1.039, 7.846, 17.578], [9.712, 8.274, 15.78], [8.542, 5.775, 14.221], [2.084, 2.92, 13.214], [3.131, 1.558, 13.257], [9.354, 5.165, 19.204], [4.332, 9.39, 13.42], [4.251, 8.272, 20.864], [6.079, 8.779, 19.352], [9.791, 0.746, 18.952], [8.07, 9.646, 19.382], [5.914, 0.94, 18.89], [9.963, 9.95, 11.573], [1.628, 9.856, 16.706], [1.621, 6.036, 18.799], [9.677, 3.186, 17.113], [4.465, 6.144, 16.934], [0.59, 2.232, 12.84]]}, "run_times": ["melt and quench of 2 cells with the learned potential PET-MAD, 64 runs (171 atoms): 2,659 to 7,281 s each on 4 vCPUs (AMD EPYC, Intel Xeon).", "r²SCAN relaxation, 127 runs (171 atoms): 703 to 15,956 s each on 16 vCPUs (AMD EPYC, Intel Xeon).", "HSE06 single point, 4 runs (171 atoms): 905 to 3,491 s each on 16 vCPUs (AMD EPYC, Intel Xeon).", "r²SCAN relaxation, with no result as it passed its time limit: 21,604 s on 16 vCPUs (AMD EPYC)."]}